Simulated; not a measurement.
{"material": "amorphous In₅₉Ga₃₀Ge₁₁ oxide", "nominal_atomic_percent": {"Ga": 11.74, "Ge": 4.31, "In": 23.09, "O": 60.86}, "how_its_cells_were_made": "The learned potential PET-MAD-S 1.6 cooled 6 melts of about 100 atoms (starting temperature 3200 to 3700 K) at 73 to 210 K/ps, with its pressure corrected to DFT's, to 45% of their starting temperature, and then to 300 K in a few ps. VASP, in r²SCAN+rVV10 without spin, then relaxed each glass's atoms and volume at 0 K. Springs kept the hot anions from pairing. So fast a quench leaves more disorder than a real glass has, and the composition may really crystallise or unmix.", "cell": "Number 5 of 6. One cell's values scatter about the glass's.", "atoms_in_the_cell": {"Ga": 12, "Ge": 4, "In": 22, "O": 59}, "structure": {"method": "A learned potential's quench, last relaxed in r²SCAN+rVV10 by our DFT code.", "cubic_cell_side_angstrom": 10.713, "positions_angstrom": {"Ga": [[4.88, 2.16, 7.72], [7.46, 8.79, 7.82], [10.4, 2.31, 4.01], [4.19, 9.52, 7.62], [8.79, 2.25, 1.16], [5.31, 4.72, 5.75], [1.36, 2.5, 0.22], [5.35, 7.91, 0.95], [2.11, 0.88, 8.13], [9.61, 4.07, 9.04], [7.25, 5.88, 8.02], [7.62, 2.59, 7.61]], "Ge": [[3.19, 9.72, 4.81], [0.98, 6.32, 9.95], [1.23, 4.51, 2.39], [4.5, 2.52, 0.11]], "In": [[9.73, 0.36, 9.65], [10.61, 10.39, 1.88], [7.28, 2.74, 4.22], [10.42, 5.16, 5.87], [6.51, 10.69, 9.8], [4.26, 6.41, 8.79], [6.98, 4.84, 0.54], [6.38, 0.05, 5.53], [2.8, 6.4, 5.74], [2.2, 3.95, 7.87], [8.82, 7.64, 10.67], [2.56, 2.54, 4.93], [9.18, 8.41, 4.67], [6.96, 10.12, 2.19], [8.58, 5.36, 3.24], [0.94, 8.71, 7.11], [1.3, 7.38, 2.78], [3.68, 0.27, 1.92], [9.88, 0.79, 6.66], [6.14, 7.55, 4.85], [4.66, 4.9, 2.88], [2.27, 8.93, 10.35]], "O": [[2.55, 8.23, 4.17], [2.5, 10.03, 6.4], [2.99, 2.19, 1.05], [3.9, 5.05, 7.12], [1.24, 2.91, 3.13], [5.77, 9.06, 8.54], [6.0, 3.17, 6.59], [1.33, 7.24, 0.72], [6.12, 5.65, 9.46], [4.1, 3.04, 9.22], [3.48, 7.79, 7.37], [0.19, 4.48, 7.8], [9.36, 2.08, 8.31], [8.35, 6.2, 1.35], [1.73, 4.44, 5.6], [6.45, 0.89, 3.63], [0.52, 10.64, 8.18], [5.65, 6.28, 1.69], [9.34, 3.67, 4.65], [8.87, 6.41, 5.04], [9.49, 1.15, 2.93], [7.93, 0.65, 0.68], [4.94, 9.34, 2.12], [0.88, 4.2, 0.71], [5.01, 0.43, 7.01], [5.32, 3.65, 1.14], [6.95, 8.8, 0.39], [2.4, 5.44, 9.41], [6.61, 4.72, 4.16], [7.99, 3.45, 2.3], [10.08, 9.56, 6.05], [0.61, 1.62, 5.42], [7.95, 1.5, 5.98], [4.54, 6.23, 4.62], [10.03, 5.86, 9.9], [9.99, 9.36, 0.14], [6.44, 1.86, 8.84], [8.21, 10.31, 8.48], [0.06, 5.62, 3.11], [1.46, 2.32, 9.14], [1.91, 10.09, 1.32], [8.24, 4.38, 7.75], [4.86, 9.27, 5.17], [3.09, 0.53, 3.92], [5.09, 0.87, 0.41], [6.24, 6.27, 6.58], [0.82, 7.0, 5.95], [4.33, 3.48, 4.42], [8.55, 3.52, 10.47], [10.54, 1.49, 0.56], [7.38, 8.95, 6.01], [3.01, 2.12, 7.01], [10.46, 8.72, 3.07], [1.05, 7.87, 9.0], [4.03, 7.8, 10.4], [8.27, 7.35, 8.57], [7.44, 8.51, 3.46], [3.18, 10.37, 9.02], [2.63, 5.52, 2.66]]}}, "density": {"method": "The volume that VASP's r²SCAN+rVV10 gave after the learned potential's quench.", "known_error": "It was 4% from the measured density (root mean square) in 45 oxide glasses and dense films.", "g_per_cm3": 6.21}, "thermal_conductivity": {"method": "Calculated by the harmonic theory of Allen and Feldman, in r²SCAN+rVV10 without spin, by our plane-wave PAW DFT code. That relaxed the cell's atoms again at its volume, to 0.003 eV/Å, and found its force constants by perturbation theory, at 500 eV and Γ. They were interpolated to 4×4×4 wavevectors, with the long-ranged forces of the Born charges. A mode's diffusivity sums its couplings to the others by the heat flux, and we gave that sum's delta function a Gaussian's standard deviation of 1.1 meV, which is four spacings of the lower half of the modes. The modes have Bose–Einstein statistics, and the structure is frozen at every temperature. Anharmonicity, the long free paths of sound waves, any electrons' heat and a film's interfaces are left out.", "known_error": "It usually reads low, and it failed its check on films. For about 55 bulk oxide glasses at room temperature, it gave a median 0.8 of the measured value, and 0.65 to 1.1 for eight in ten. About a quarter of those were measured as diffusivities, which we multiplied by our own heat capacities. For 19 oxide and nitride films the median was 0.8 too, but that range was 0.5 to 1.6, and it predicted the changes between one laboratory's films no better than assuming none. In–Zn and In–Ga–Zn oxides read 0.45 to 0.75, and no oxide of Hf or Zr could be checked. Other temperatures are nearly unchecked, and the cold values can be much lower still, as Si₃N₄'s was at 100 K.", "at_300_k_w_per_m_k": 0.784, "along_x_y_and_z_at_300_k_w_per_m_k": [0.794, 0.83, 0.729], "by_temperature_w_per_m_k": {"100 K": 0.452, "150 K": 0.59, "200 K": 0.681, "250 K": 0.742, "300 K": 0.784, "400 K": 0.835, "500 K": 0.863, "600 K": 0.879}}, "dielectric_response": {"method": "Perturbation theory in r²SCAN+rVV10 by our DFT code, on a shifted 2×2×2 mesh, with the ions' part from the harmonic modes at Γ. One soft mode can dominate that part in a cell.", "known_error": "These weren't themselves checked against measurements. In 356 oxide cells both constants were a median 2% above those of a method in VASP, whose static constant erred by about 25% against measured oxides. That one was 1.6 to 1.8 times too high for five of nine films with much La or Zr, and only 0.4 to 0.6 of the four highest measured constants, those of Nb₂O₅, SrTa₂O₆, LaLuO₃ and a bismuth borate.", "electronic_dielectric_constant": 4.1, "static_dielectric_constant": 13.0, "mean_born_charges_e": {"Ga": 2.96, "Ge": 3.39, "In": 3.3, "O": -2.06}}, "notes_on_the_results": {"remarks": ["1 of the 6 melts showed Bragg peaks at first, and ended amorphous only when cooled again, faster."]}, "run_times": ["r²SCAN+rVV10 relaxation, perturbation theory with a field and Allen–Feldman sums in our DFT code (97 atoms): 557 s on 16 vCPUs (AMD EPYC)."]}